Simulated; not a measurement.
{"formula": "C12H12BIN2O3", "space_group": "P-1", "property": "refractive index and optical absorption", "method": {"name": "r²SCAN+rVV10 by independent particles, moved to HSE06's gap, without excitons, local fields, phonons or spin–orbit coupling", "program": "dft", "known_error": "In our tests on three crystals of molecules or rare-gas atoms the refractive index was 6 to 9% too high, partly because their relaxed cells are denser than the measured ones."}, "notes": ["Local fields, which are strong in a molecule or a molecular ion, would lower the index most along its bonds, and can halve the birefringence, though they hardly changed a carbonate's. If p, d or f levels of I form a band edge, spin–orbit coupling mixes them, which can brighten a weak or forbidden transition, though not one that parity forbids, and can shrink the spread between polarisations.", "The onsets rest on HSE06's gap, which is too narrow in such crystals, and leave out excitons, which lower a real edge and so take back much of that error, or reverse it. In our two tests, that gap lay 0.3 and 0.4 eV above the measured edge of absorption.", "Coordinates of k are in the reciprocal axes of the conventional cell.", "The remaining notes are on the crystal's structure and ground state.", "In a crystal of molecules, the gap in r²SCAN+rVV10 was typically 35 to 45% narrower than by G₀W₀ in our tests."], "caution": "Some of these results are doubtful; see the notes after them.", "structure": {"cell": {"a": 5.083, "b": 11.006, "c": 11.958, "alpha": 77.78, "beta": 84.65, "gamma": 77.61}, "sites": [["C", "2i", 0.0225, 0.4435, 0.1761], ["C", "2i", 0.0565, 0.3958, 0.3017], ["C", "2i", 0.0766, 0.7299, 0.5217], ["C", "2i", 0.1028, 0.6873, 0.6385], ["C", "2i", 0.2, 0.1188, 0.0055], ["C", "2i", 0.2382, 0.4325, 0.362], ["C", "2i", 0.2391, 0.067, 0.1207], ["C", "2i", 0.2481, 0.386, 0.4791], ["C", "2i", 0.3526, 0.2039, 0.942], ["C", "2i", 0.4144, 0.8108, 0.8856], ["C", "2i", 0.4331, 0.1035, 0.1738], ["C", "2i", 0.4543, 0.7626, 1.0011], ["H", "2i", 0.0484, 0.0916, 0.9633], ["H", "2i", 0.089, 0.2754, 0.6795], ["H", "2i", 0.1219, -0.0006, 0.1681], ["H", "2i", 0.1973, 0.7949, 0.4721], ["H", "2i", 0.2454, 0.7183, 0.6823], ["H", "2i", 0.2162, 0.5071, 0.0265], ["H", "2i", 0.2639, 0.7823, 0.8441], ["H", "2i", 0.3063, 0.721, 0.2295], ["H", "2i", 0.3642, 0.4988, 0.3205], ["H", "2i", 0.3291, 0.6979, 0.0472], ["H", "2i", 0.3825, 0.4131, 0.5307], ["H", "2i", 0.4165, 0.4653, 0.1452], ["B", "2i", 0.3151, 0.255, 0.8106], ["O", "2i", 0.0758, 0.2581, 0.766], ["O", "2i", 0.1953, 0.5531, 0.8655], ["O", "2i", 0.4824, 0.7039, 0.2619], ["N", "2i", 0.0938, 0.3071, 0.5365], ["N", "2i", 0.2309, 0.4812, 0.1135], ["I", "2i", 0.4875, 0.9773, 0.6537]], "relaxed_in": "r²SCAN+rVV10", "starting_structure": "a measured one from the Crystallography Open Database"}, "values": {"refractive_index_at_long_wavelengths": 1.81, "electronic_permittivity": 3.28, "refractive_index_at_589_nm": 1.86, "refractive_index_at_589_nm_by_polarisation": {"at 41° from b": 1.56, "at 28° from a": 1.93, "at 21° from c": 2.06}, "birefringence_at_long_wavelengths": 0.44, "birefringence_at_589_nm": 0.495, "abbe_number": 21, "onset_of_direct_absorption_at_1_per_μm_eV": 3.72, "onset_above_band_gap_eV": 0.17, "onset_of_direct_absorption_at_10_per_μm_eV": 4.6, "direct_absorption_at_589_nm_per_μm": 0, "efficiency_of_an_ideal_solar_cell_0.5_μm_thick_by_direct_absorption_percent": 0.6}, "ground_state": {"method": "r²SCAN+rVV10", "program": "dft", "energy_above_hull_meV_per_atom": 232, "magnetic_order": "none"}, "notes_on_the_results": {"notes": ["Every transition is moved up by 0.74 eV, which makes the least direct gap 3.61 eV, as in HSE06. The band gap in HSE06 is 3.55 eV, and without phonons nothing is absorbed between the two.", "The transition across r²SCAN+rVV10's least direct gap, at the zone-boundary point k = (0.5, 0.5, 0), is weak: its Kane energy 2|p|²/m is 0.09 eV, as a mean over polarisations. The first transition at that point whose mean Kane energy is 1 eV or more lies 0.96 eV higher.", "Some polarisation reaches 1 per μm at 3.61 eV, and at 4.48 eV all of them do, a spread of 0.87 eV. The first polarisation lies at 20° from b and the last at 38° from b, 20° apart. In between, the strongest absorption falls back to 1.2 per μm, at 4.32 eV.", "Up to 11 eV, the mean ε₂, smoothed by 0.1 eV, has peaks of 3.6 at 5.0 eV, 4.2 at 6.0 eV, 2.3 at 7.4 eV and 1.9 at 9.1 eV.", "Spin–orbit coupling, which is left out, narrows the least direct gap by 0.06 eV, and may move the onsets by as much."]}, "run_times": {"this_property": ["HSE06 single point with band energies (62 atoms, 20 k-points, bands at 6 k-points): 86 s on 32 vCPUs (Intel Xeon).", "r²SCAN+rVV10 single point with independent-particle optics (62 atoms, 30 k-points, 261 bands, k·p interpolation between the k-points): 75 s on 16 vCPUs (Intel Xeon).", "r²SCAN+rVV10 single point with independent-particle optics (62 atoms, 30 k-points, 1 k-point for the optics, 88 empty bands): 50 s on 16 vCPUs (Intel Xeon).", "Together these used 79 vCPU-minutes."]}}